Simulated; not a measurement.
{"formula": "SrBiAuTe3", "space_group": "P2_1/m", "property": "band gap", "method": {"name": "HSE06, without phonons or spin–orbit coupling, but for the values that name the coupling", "program": "dft", "known_error": "In our tests on 56 compounds of Tl, Pb or Bi, HSE06 without spin–orbit coupling missed the measured gap by 0.5 eV on average, and was usually too wide."}, "notes": ["HSE06's band edges were sought on its k-mesh, at points where the ground state's bands lie at or near their edges, and where its own levels pointed to a narrower gap. So a place that symmetry doesn't fix is usually taken from those bands, and is only rough.", "The change that spin–orbit coupling makes to the gap is from HSE06 made self-consistent with it.", "The gap with the coupling is the one to compare with measurement.", "In our tests on 16 gaps under 4 eV, HSE06 with the coupling was 0.2 eV narrower than measured on average, and it can be 1 eV narrower in an ionic crystal.", "Coordinates of k are in the reciprocal axes of the conventional cell.", "The remaining notes are on the crystal's structure and ground state.", "The ground state's two gaps alone don't show whether spin–orbit coupling has inverted the bands."], "caution": "Some of these results are doubtful; see the notes after them.", "structure": {"cell": {"a": 8.918, "b": 4.442, "c": 9.868, "beta": 100.74}, "sites": [["Sr", "2e", 0.1698, 0.25, 0.2656], ["Bi", "2e", 0.6646, 0.25, 0.1517], ["Au", "2e", 0.0693, 0.25, 0.5791], ["Te", "2e", 0.0993, 0.25, 0.8761], ["Te", "2e", 0.5815, 0.25, 0.8338], ["Te", "2e", 0.7414, 0.25, 0.476]], "relaxed_in": "r²SCAN+rVV10", "starting_structure": "a calculated one from the Alexandria database"}, "values": {"band_gap_eV": 1.05, "gap_type": "indirect", "valence_top_at": "Γ", "conduction_bottom_at": "near k = (0.52, 0, −0.14)", "least_direct_gap_eV": 1.17, "least_direct_gap_at": "near k = (0.52, 0, −0.14)", "band_gap_with_spin_orbit_eV": 0.26, "least_direct_gap_with_spin_orbit_eV": 0.36}, "ground_state": {"method": "r²SCAN+rVV10", "program": "dft", "energy_above_hull_meV_per_atom": 73, "band_gap_eV": 0.76, "band_gap_with_spin_orbit_eV": 0.07, "magnetic_order": "none"}, "notes_on_the_results": {"notes": ["In so narrow a gap the coupling may have inverted the bands, which this calculation doesn't check."]}, "run_times": {"this_property": ["HSE06 single point with band energies (12 atoms, 48 k-points, bands at 8 k-points): 28 s on 32 vCPUs (AMD EPYC).", "HSE06 single point with band energies, 2 runs (12 atoms): 23 s (12 k-points, bands at 9 k-points) and 36 s (30 k-points, bands at 8 k-points) on 16 vCPUs (AMD EPYC).", "HSE06+SOC single point with band energies, 3 runs (12 atoms, 30 k-points): from 3.4 min (bands at 3 k-points) to 5.5 min (bands at 7 k-points) on 16 vCPUs (AMD EPYC), summing to 13 min.", "Together these used 4.0 vCPU-hours."]}}